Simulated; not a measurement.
{"formula": "MgZnS2", "space_group": "P-4m2", "property": "thermal expansion", "method": {"name": "the quasi-harmonic approximation to first order (Grüneisen's relation), by finite displacements in r²SCAN", "program": "The DFT code for the forces and stresses, with our own scripts for the phonons and their sums", "known_error": "In our test of r²SCAN on 31 insulators without moments, mostly simple and all bonded in three dimensions, the mean coefficient near 300 K was typically 9% from the measured one, and nine in ten were within 20%, while the seven whose axes were compared, all uniaxial, were typically 1 × 10⁻⁶/K off along an axis and 4 at worst, which a crystal that expands more may exceed."}, "notes": ["The phonons are frozen waves at 12 special wavevectors, in supercells of up to 32 atoms, with the crystal pulled and pushed by up to 0.8%.", "The modes and the stiffness are kept as at 0 K, so above 300 K a real crystal's coefficient usually rises further than these do.", "The full quasi-harmonic approximation, which lets the crystal soften as it swells and here, as a simplification, takes each frequency as a straight line in the strain, tends to overshoot in insulators.", "The listed modes are at the volume of 0 K, and their Grüneisen parameters are for pressure from all sides. A single mode's is less sure than a group's, above all at a low frequency.", "Left out are defects, melting and other changes of phase, and any anharmonicity beyond the modes' shift with strain.", "A mean coefficient is over the directions, and at one temperature unless a range is named. The bulk moduli are Reuss's bound. Those at 0 and 300 K are the static lattice's at those temperatures' volumes, so they have only the softening that comes from swelling. The modes are grouped by frequency, and their Grüneisen parameters are weighted by heat capacity. Those, the thermal pressures and any compliances are at the volume of 0 K with zero-point motion, and the mean coefficient is the thermal pressure over three times the modulus there.", "Wavevectors q are in the reciprocal axes of the conventional cell.", "The remaining notes are on the crystal's structure and ground state.", "The gap in r²SCAN is typically 20 to 30% too narrow, by our tests."], "values": {"mean_linear_expansion_at_300_K_1e-6_per_K": 6.3, "expansion_by_axis_at_300_K_1e-6_per_K": {"a": 7.1, "b": 7.1, "c": 4.7}, "thermal_pressure_by_axis_at_300_K_MPa_per_K": {"a": 1.3, "b": 1.3, "c": 1.2}, "compliances_at_0_K_per_TPa": {"S11 + S12": 13.6, "S13": -8.46, "S33": 21.6}, "mean_linear_expansion_by_temperature_1e-6_per_K": {"100 K": 1.2, "200 K": 4.9, "300 K": 6.3, "400 K": 6.9, "500 K": 7.2, "700 K": 7.5, "1000 K": 7.6, "1300 K": 7.7}, "mean_linear_expansion_from_300_to_1000_K_1e-6_per_K": 7.3, "fully_quasi_harmonic_expansion_at_300_K_1e-6_per_K": 6.5, "mean_gruneisen_parameter_at_300_K": 0.73, "mean_frequency_by_third_of_the_modes_cm-1": {"lowest": 99, "middle": 244, "highest": 346}, "gruneisen_parameter_by_third_of_the_modes": {"lowest": -0.4, "middle": 1.3, "highest": 1.5}, "part_of_mean_expansion_by_third_of_the_modes_1e-6_per_K": {"lowest": -1.3, "middle": 3.6, "highest": 4.0}, "thermal_pressure_at_300_K_MPa_per_K": 1.3, "zero_point_swelling_percent_of_volume": 0.57, "volume_at_300_K_Å3_per_atom": 21.27, "density_at_300_K_g_per_cm3": 3.0, "static_bulk_modulus_GPa": 68, "bulk_modulus_at_0_K_GPa": 67, "bulk_modulus_at_300_K_GPa": 66, "heat_capacity_at_constant_pressure_at_300_K_J_per_K_mol_atoms": 22.3, "specific_heat_at_300_K_J_per_g_K": 0.58, "calculated_wavevectors": [{"at": "q = (1/8, 0, 1/8)", "percent_of_zone": 6.2, "modes_as_cm-1_and_gruneisen_parameter": [[33, -0.9], [35, -0.5], [77, 0.9], [108, -1.0], [127, -0.4], [232, 1.19], [268, 1.9], [284, 1.62], [312, 1.31], [347, 1.67], [348, 1.57], [403, 1.15]]}, {"at": "q = (1/8, 0, 3/8)", "percent_of_zone": 6.2, "modes_as_cm-1_and_gruneisen_parameter": [[63, -0.7], [69, -0.1], [102, 0.0], [106, -0.9], [144, 0.5], [204, 1.17], [267, 1.99], [270, 1.85], [315, 1.24], [347, 1.64], [351, 1.55], [410, 1.14]]}, {"at": "q = (3/8, 0, 1/8)", "percent_of_zone": 6.2, "modes_as_cm-1_and_gruneisen_parameter": [[65, -1.1], [92, -0.1], [102, -1.1], [129, 0.3], [189, 0.72], [226, 1.01], [265, 2.0], [286, 1.39], [308, 1.56], [345, 1.68], [350, 1.51], [381, 1.38]]}, {"at": "q = (3/8, 0, 3/8)", "percent_of_zone": 6.2, "modes_as_cm-1_and_gruneisen_parameter": [[67, -1.3], [74, -1.1], [95, -1.3], [100, -0.2], [206, 0.89], [231, 0.97], [265, 2.01], [286, 1.45], [311, 1.32], [346, 1.66], [350, 1.67], [370, 1.41]]}, {"at": "q = (1/4, 1/8, 1/8)", "percent_of_zone": 12.5, "modes_as_cm-1_and_gruneisen_parameter": [[69, -0.3], [70, -0.3], [108, 0.0], [129, -0.1], [161, 0.3], [224, 1.21], [270, 1.87], [287, 1.42], [312, 1.48], [339, 1.6], [352, 1.69], [390, 1.23]]}, {"at": "q = (1/4, 1/8, 3/8)", "percent_of_zone": 12.5, "modes_as_cm-1_and_gruneisen_parameter": [[68, -0.8], [84, -0.3], [98, -0.3], [129, -0.2], [182, 0.71], [210, 1.09], [267, 1.86], [280, 1.69], [313, 1.44], [346, 1.52], [354, 1.68], [383, 1.27]]}, {"at": "q = (1/2, 1/8, 1/8)", "percent_of_zone": 6.2, "modes_as_cm-1_and_gruneisen_parameter": [[84, -0.5], [106, 0.0], [107, -0.7], [133, -0.1], [200, 0.99], [227, 0.88], [270, 1.95], [287, 1.37], [305, 1.62], [347, 1.69], [355, 1.37], [370, 1.54]]}, {"at": "q = (1/2, 1/8, 3/8)", "percent_of_zone": 6.2, "modes_as_cm-1_and_gruneisen_parameter": [[80, -0.8], [90, -0.9], [90, -0.4], [118, -0.6], [211, 0.93], [231, 1.13], [274, 1.82], [301, 1.3], [301, 1.32], [348, 1.65], [352, 1.58], [357, 1.67]]}, {"at": "q = (3/8, 1/4, 1/8)", "percent_of_zone": 12.5, "modes_as_cm-1_and_gruneisen_parameter": [[91, -0.6], [101, -0.2], [112, -0.3], [147, -0.4], [203, 0.95], [229, 1.1], [275, 1.87], [287, 1.34], [310, 1.51], [341, 1.61], [354, 1.76], [374, 1.36]]}, {"at": "q = (3/8, 1/4, 3/8)", "percent_of_zone": 12.5, "modes_as_cm-1_and_gruneisen_parameter": [[89, -0.7], [97, -0.6], [112, 0.0], [154, -0.2], [205, 0.98], [225, 1.05], [278, 1.66], [288, 1.45], [310, 1.43], [341, 1.66], [352, 1.66], [366, 1.56]]}, {"at": "q = (1/2, 3/8, 1/8)", "percent_of_zone": 6.2, "modes_as_cm-1_and_gruneisen_parameter": [[94, -0.6], [110, -0.7], [112, -0.3], [136, -0.8], [240, 1.08], [243, 1.08], [279, 1.88], [292, 1.27], [306, 1.39], [349, 1.56], [350, 1.7], [358, 1.68]]}, {"at": "q = (1/2, 3/8, 3/8)", "percent_of_zone": 6.2, "modes_as_cm-1_and_gruneisen_parameter": [[96, -0.2], [119, -0.5], [127, 0.0], [157, -0.3], [228, 1.04], [237, 1.06], [286, 1.54], [287, 1.22], [303, 1.53], [342, 1.71], [343, 1.69], [364, 1.74]]}]}, "structure": {"cell": {"a": 3.901, "c": 5.545}, "sites": [["Mg", "1a", 0, 0, 0], ["Zn", "1c", 0.5, 0.5, 0.5], ["S", "2g", 0, 0.5, 0.2626]], "relaxed_in": "r²SCAN", "starting_structure": "a calculated one from the Materials Project"}, "ground_state": {"method": "r²SCAN", "program": "dft", "energy_above_hull_meV_per_atom": 31, "magnetic_order": "none"}, "notes_on_the_results": {"notes": ["As a check, a set that samples the zone more coarsely (8 special wavevectors, in supercells of up to 24 atoms) gives a mean coefficient of 6.2 × 10⁻⁶/K and a mean Grüneisen parameter of 0.72, both at 300 K. Along an axis the two sets' coefficients differ by up to 0.1 × 10⁻⁶/K. Both sets were chosen by the learned potentials PET-OMAD and PET-MAD, which give 6.2 and 6.7 × 10⁻⁶/K for the mean coefficient at 300 K, on structures that the potentials relaxed and DFT didn't.", "In the coarser set of wavevectors, the Grüneisen parameters of the groups of modes differ by up to 0.01, and their mean frequencies by up to 1%.", "Modes with a negative Grüneisen parameter cancel 18% of what the rest adds to the mean coefficient. In the coarser set that share is 19%.", "In DFT the crystal has no imaginary mode at the wavevectors that were calculated for these numbers, near the volume that zero-point motion gives it. It is stable throughout the zone in the learned potentials PET-OMAD, PET-MAD and PET-OMat, on structures that the potentials relaxed and DFT didn't.", "A separate calculation of its harmonic spectrum, by frozen waves, found no imaginary mode at its own wavevectors."]}, "run_times": {"this_property": ["The learned potential PET-OMAD, relaxation, and quasi-harmonic phonons in supercells (4-atom unit cell): 58 s on 4 vCPUs (Intel Xeon).", "The learned potential PET-MAD, relaxation, and quasi-harmonic phonons in supercells (4-atom unit cell): 80 s on 4 vCPUs (Intel Xeon).", "The learned potential PET-OMat, relaxation, and quasi-harmonic phonons in supercells (4-atom unit cell): 58 s on 4 vCPUs (Intel Xeon).", "r²SCAN single point (4 atoms, 256 k-points): 7 s on 4 vCPUs (AMD EPYC).", "r²SCAN single point, 27 runs: from 7 s (4 atoms, 256 k-points) to 29 s (8 atoms, 84 k-points) on 4 vCPUs (Intel Xeon), summing to 7.7 min.", "r²SCAN single point, 588 runs: from 5 s (24 atoms, 30 k-points) to 42 s (32 atoms, 32 k-points) on 16 vCPUs, summing to 2.9 h.", "Together these used 48 vCPU-hours."]}}